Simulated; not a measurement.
{"formula": "CaCoN3", "space_group": "C2/m", "property": "dielectric response", "method": {"name": "r²SCAN finite displacements for the vibrations and the Born charges, by forces and Berry phases, and HSE06 perturbation theory for the electronic permittivity, at 0 K, in its magnetic order and averaged over that order's domains", "program": "dft", "known_error": "In our tests of this method on magnetic insulators in which HSE06 gave a value, most of them with a U, the electronic permittivity was typically 5% from the measured one (12 crystals, whose mean errors reached 10%), and the static one typically 7% (15, many measured at room temperature, whose mean errors reached 21%)."}, "notes": ["Perturbation theory here doesn't take r²SCAN with spin, so the electronic permittivity is HSE06's, on the same structure.", "The indices and the reflectance, at normal incidence, hold well below the gap and above the vibrations, and the polarisability is by Clausius and Mossotti's relation. A single permittivity is a mean over directions, and the single index and the reflectance follow from the mean electronic permittivity. The principal indices are listed lowest first, and the birefringence is their spread.", "Tensors have x along a and y in the plane of a and b, and a Born tensor is that of the atom at its site's listed position, with a row for each direction of the field. An element's sites are numbered in the structure's order.", "The listed frequencies are harmonic, at Γ and transverse, with each degenerate set given once. Stability away from Γ wasn't calculated.", "The remaining notes are on the crystal's structure and ground state.", "r²SCAN can choose the wrong magnetic order, or give one to a crystal that really has none."], "caution": "Some of these results are doubtful; see the notes after them.", "structure": {"cell": {"a": 11.216, "b": 3.69, "c": 7.451, "beta": 107.27}, "sites": [["Ca", "4i", 0.1752, 0, 0.3034], ["Co", "4i", 0.4557, 0, 0.3474], ["N", "4i", 0.3524, 0, 0.9481], ["N", "4i", 0.3769, 0, 0.5298], ["N", "4i", 0.3906, 0, 0.1108]], "relaxed_in": "r²SCAN", "starting_structure": "a calculated one from the Open Quantum Materials Database"}, "values": {"static_permittivity": 11.0, "electronic_permittivity": 6.52, "ionic_permittivity": 4.48, "refractive_index": 2.55, "principal_refractive_indices": [1.888, 2.148, 3.373], "birefringence": 1.485, "reflectance_below_the_gap": 0.191, "electronic_polarisability_Å3_per_formula_unit": 11.4, "static_permittivity_tensor": [[7.83, 0, 0.25], [0, 7.06, 0], [0.25, 0, 18.1]], "electronic_permittivity_tensor": [[4.66, 0, 0.57], [0, 3.57, 0], [0.57, 0, 11.3]], "born_charges_e": [{"site": "Ca", "mean": 2.69, "tensor": [[2.6, 0, -0.08], [0, 2.46, 0], [-0.3, 0, 3.0]]}, {"site": "Co", "mean": -0.59, "tensor": [[-0.4, 0, -0.08], [0, -0.08, 0], [-0.2, 0, -1.31]]}, {"site": "N1", "mean": -2.98, "tensor": [[-0.57, 0, -0.71], [0, -0.73, 0], [-0.25, 0, -7.66]]}, {"site": "N2", "mean": -1.73, "tensor": [[-2.25, 0, 0.11], [0, -1.54, 0], [0.44, 0, -1.41]]}, {"site": "N3", "mean": 2.63, "tensor": [[0.61, 0, 0.76], [0, -0.11, 0], [0.31, 0, 7.38]]}], "infrared_active_frequencies_cm-1": [137, 147, 180, 202, 243, 391, 449, 486, 523, 628, 715, 1847], "permittivity_that_each_adds": [0.11, 0.08, 0.7, 1.55, 0.78, 0.36, 0.0, 0.14, 0.09, 0.04, 0.11, 0.53], "other_optical_frequencies_cm-1": [90, 133, 169, 179, 196, 228, 238, 320, 325, 391, 467, 546, 622, 744, 1962], "highest_polar_longitudinal_frequency_cm-1": 1972}, "ground_state": {"method": "r²SCAN", "program": "dft", "energy_above_hull_meV_per_atom": 29, "magnetic_order": "antiferromagnetic"}, "notes_on_the_results": {"notes": ["Of the 4.48 that the ions add to the mean permittivity, 1.55 comes from the vibration at 202 cm⁻¹ (kinetic energy 69% Ca and 22% Co), 0.78 from that at 243 cm⁻¹ (61% Ca and 32% Co) and 0.70 from that at 180 cm⁻¹ (63% Ca, 21% Co and 15% N). The lowest vibration that adds 0.1 or more is at 137 cm⁻¹ (73% N and 27% Co), and adds 0.11. The polar vibrations' mean frequency, weighted by what each adds and taken over inverse squares, is 229 cm⁻¹.", "The lowest optical vibration's kinetic energy is 76% Co and 24% N, and the highest one's 100% N.", "Where the gap without exact exchange is narrow or closed, as it is here, HSE06's electronic permittivity can be far off.", "Whether it has a gap depends on its magnetic state, since it is a metal in at least one other that was tried.", "The structure's symmetry forbids piezoelectricity.", "For comparison, the crystal was relaxed again and calculated wholly in PBEsol, with a U of 3.32 eV on Co. Its volume there is the same. Its gap on the k-mesh is then 0.64 eV. That gives a mean electronic permittivity of 8.40 and a static one of 12.8, with the lowest vibration at 86 cm⁻¹. That relaxation, and any run in PBEsol with phonons or Berry phases, count in this record's times, but not in its values.", "The remaining notes are on the crystal's structure and ground state.", "Without a U, the gap in r²SCAN of a compound with moments on an open d shell can be several times too narrow."]}, "run_times": {"this_property": ["r²SCAN finite-difference Γ-point phonons with their ground state (20 atoms, 144 k-points, spin-polarised): 15 min on 16 vCPUs (AMD EPYC).", "r²SCAN single point with Berry-phase polarisation, 31 runs (20 atoms, 175 k-points, spin-polarised): 19 to 94 s each on 16 vCPUs, summing to 30 min.", "HSE06 single point (20 atoms, 36 k-points, spin-polarised): 45 s on 16 vCPUs (AMD EPYC).", "HSE06 DFPT permittivity and Born charges with their ground state (20 atoms, 36 k-points, further k-points of its own for the field's response, spin-polarised): 12 min on 32 vCPUs (AMD EPYC).", "PBEsol+U single point, 4 runs (20 atoms, spin-polarised): from 11 s (18 k-points, light settings) to 16 s (36 k-points) on 4 vCPUs (AMD EPYC), summing to 56 s.", "PBEsol+U single point, 2 runs (20 atoms, 144 k-points, spin-polarised): 19 to 23 s each on 16 vCPUs (AMD EPYC).", "PBEsol+U search for the lowest filling of the orbitals, 2 runs (20 atoms, 12 k-points, spin-polarised, light settings): 10 to 30 s each on 4 vCPUs (AMD EPYC).", "PBEsol+U relaxation (20 atoms, 75 k-points, spin-polarised, 7 steps): 22 s on 16 vCPUs (AMD EPYC).", "PBEsol+U single point with band energies, 3 runs (20 atoms, 144 k-points, spin-polarised): from 14 s (bands at 45 k-points) to 30 s (bands at 69 k-points) on 16 vCPUs (AMD EPYC), summing to 74 s.", "PBEsol+U DFPT Γ-point phonons, permittivity and Born charges with their ground state (20 atoms, 90 k-points, further k-points of its own for the field's response, spin-polarised): 3.5 min on 16 vCPUs (AMD EPYC).", "Together these used 20 vCPU-hours."]}}